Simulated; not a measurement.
{"formula": "SrCu2Ga3", "space_group": "Cmcm", "property": "optical response and colour of a metal", "method": {"name": "r²SCAN", "program": "dft", "known_error": "In our tests on 21 metals, its reflectance near 633 nm missed the measured one by 4 percentage points in the median, but by 19 to 28 in copper, TiN and AuAl₂, and in an earlier test by 38 in VN."}, "notes": ["The spectrum is that of independent particles, without local fields or spin–orbit coupling. The free electrons' damping isn't calculated, but taken as 0.1 eV. The transitions between bands are smeared by 0.1 eV, and their lifetimes, which would smooth peaks and dips, are left out.", "A reflectance is a flat surface's at normal incidence, and the colour is that of its mirror reflection in daylight. They and ε are means over polarisations. The film is free-standing and has that mean ε, and the sunlight is AM1.5G. The sphere is far smaller than the wavelength, and a value for a range is a mean over photon energy.", "r²SCAN puts the filled d bands of Cu too high, so any transitions from them begin too low, in a true metal by some tenths of an eV.", "The lowest plasmon is taken as the first energy at which ε₁ rises through zero with an ε₂ under 2, or under 5 if that zero is sharp. The strongest peak of energy loss can lie far higher. Over 8 eV ε₁ often grazes zero, so the plasmon can be many eV wide, and another zero could have counted. Its energy hasn't been tested against measurement."], "values": {"unscreened_plasma_energy_of_free_electrons_eV": 3.2, "least_unscreened_plasma_energy_over_polarisations_eV": 1.9, "polarisation_of_plasmon_and_onset": "along b", "lowest_plasmon_eV": 13.38, "interband_onset_eV": null, "reflectance_percent": {"450 nm": 60, "550 nm": 60, "633 nm": 59, "650 nm": 59}, "permittivity_at_633_nm": {"ε1": 1.2, "ε2": 30}, "interband_ε2": {"0.5 eV": 35, "0.75 eV": 23, "1 eV": 24, "1.25 eV": 40, "1.5 eV": 36, "2 eV": 29, "3 eV": 18, "5 eV": 5.9}, "colour_CIELAB": {"L*": 82, "a*": 0, "b*": 0, "C*": 0}, "sunlight_absorbed_by_an_opaque_piece_percent": 41, "daylight_through_a_10_nm_film_percent": 16, "width_of_hyperbolic_range_eV": 0.15, "absorption_of_a_small_sphere_in_water_um2_per_um3": {"400 to 700 nm": 11, "700 to 1350 nm": 3.3}, "mean_interband_ε2_from_800_to_2500_nm": 31}, "structure": {"cell": {"a": 10.346, "b": 8.117, "c": 5.102}, "sites": [["Sr", "4c", 0, 0.1667, 0.25], ["Cu", "8e", 0.2928, 0, 0], ["Ga", "4c", 0, 0.5727, 0.25], ["Ga", "8g", 0.1923, 0.7751, 0.25]], "relaxed_in": "r²SCAN", "starting_structure": "a calculated one from the Open Quantum Materials Database"}, "ground_state": {"method": "r²SCAN", "program": "dft", "energy_above_hull_meV_per_atom": 0, "magnetic_order": "none"}, "notes_on_the_results": {"notes": ["The free electrons' plasma energy is 3.20 eV (1.9 along a, 3.7 along b and 3.6 along c). The plasmon is given for light polarised along b, where the crystal conducts best. That polarisation's ε₁ first rises through zero at 0.76 eV, but with an ε₂ of 19 that is too damped to count as a plasmon. The lowest zero that is sharp, or has little loss, is the plasmon at 13.38 eV.", "Up to 8 eV, the mean ε₂ of the transitions between bands has a local peak of 41 at 1.4 eV. For light polarised along b, the ε₂ of the transitions between bands is already over 1 at 0.3 eV, the lowest energy that is looked at, so no onset is given. A clear window, in which it stays under 1 just above the plasmon, is looked for only where the plasmon lies under 5 eV.", "At 633 nm, by axis, ε is −5.1 + 29i along a, 4.5 + 32i along b and 4.4 + 28i along c. Depending on the polarisation, it reflects 63% along a, 59% along b and 57% along c, a contrast of 6 points.", "The absorption of a small sphere of it in water has no strong, clear peak between 0.5 and 5 eV, but rises to 90 μm² per μm³ by 5 eV. The sphere's plasmon needs ε₁ near −3.5 and a small ε₂.", "From 0.3 eV, the lowest energy that is looked at, to 0.45 eV the crystal is hyperbolic: ε₁ is negative for one polarisation and positive for another, and in both larger in size than ε₂. The loss matters least at 0.36 eV, where ε is 50 + 41i along a, −55 + 54i along b and −72 + 54i along c. Its upper end is set by the positive ε₁, and just beyond it ε is 51 + 52i along a."]}, "run_times": {"this_property": ["r²SCAN single point with independent-particle optics (12 atoms, 288 k-points, 144-point k-mesh for the optics, 161 bands, k·p interpolation between the k-points): 3.2 min on 4 vCPUs (Intel Xeon)."]}}